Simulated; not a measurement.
{"formula": "Cu2InSeS2", "space_group": "Cc", "property": "surface energy and work function", "of": {"face": "(0 1 0)", "termination": "CuS, with InSe at 0.17 Å beneath it as cut"}, "method": {"name": "r²SCAN on a slab", "program": "dft", "known_error": "In our r²SCAN tests, work functions were 0.2 eV too low on average and up to 0.7 (37 faces of 16 crystals), and five elements' mean surface energies within 21% of measurement; compounds' are untested."}, "notes": ["The surface stress is rough: in our test on one face of a metal, it went from 0.8 to 1.9 N/m with the mesh and the thickness.", "The cut breaks 4.7 Cu–S (2.27 Å) and 4.7 In–Se (2.62 Å) bonds per nm², for the two new faces together.", "The slab is bare and stoichiometric. A learned potential (PET-OMat) chose its cut and starting positions, from which r²SCAN relaxed it. A reconstruction may have been missed, and no other thickness was tried."], "structure": {"cell": {"a": 6.768, "b": 11.642, "c": 6.7, "beta": 109.25}, "sites": [["Cu", "4a", 0, 0.08, 0], ["Cu", "4a", 0.0382, 0.2371, 0.504], ["In", "4a", 0.0371, 0.4038, 0.0251], ["Se", "4a", 0.3832, 0.0958, 0.115], ["S", "4a", 0.3897, 0.2669, 0.6448], ["S", "4a", 0.4232, 0.417, 0.1442]], "relaxed_in": "r²SCAN", "starting_structure": "a calculated one from the Open Quantum Materials Database", "slab": {"atoms": 24, "thickness_A": 11.6, "surface_cell": {"a": 6.7, "b": 6.77, "gamma": 70.8}}}, "values": {"surface_energy_J_per_m2": 0.54, "work_function_eV": 5.62, "tensile_surface_stress_averaged_over_directions_N_per_m": 0.5, "outer_atoms_move_out_from_slab_middle_A": {"S": 0.14, "Cu": -0.58}}, "ground_state": {"method": "r²SCAN", "program": "dft", "energy_above_hull_meV_per_atom": 5, "magnetic_order": "none"}, "notes_on_the_results": {"notes": ["Another cut of this face gives 0.5 J/m², as the mean of its two sides."]}, "run_times": {"this_property": ["The learned potential PET-OMat, first guess at the structure, which DFT may not use (12 atoms): 12 s on 4 vCPUs (Intel Xeon).", "The learned potential PET-OMat, screening and relaxations of candidate slabs, 3 runs (at most 112 atoms): from 71 s (1 face) to 6.8 min (14 faces) on 16 vCPUs (AMD EPYC), summing to 9.8 min.", "r²SCAN relaxation in a fixed cell, 6 runs (cell with vacuum): from 38 s (24 atoms, 36 k-points, 5 steps) to 2.5 min (48 atoms, 20 k-points, 9 steps) on 16 vCPUs (AMD EPYC), summing to 6.2 min.", "r²SCAN single point, 10 runs: from 30 s (12 atoms, 891 k-points) to 5.0 min (48 atoms, 42 k-points, cell with vacuum) on 16 vCPUs, summing to 16 min.", "Together these used 8.5 vCPU-hours.", "These runs were for 6 cuts of its faces together."]}}